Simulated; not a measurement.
{"series": "Capture at the levels of Mg_Al in θ-Al₂O₃", "what_changes": "the charge", "about": "These values are gathered from the members' own records, and the series may have further members that aren't given here. A pair of members is compared in the methods that have both. The methods disagree on it if two put it in opposite orders, each by more than any stated margin, and it's otherwise too close to tell if one is within that margin. Signs are counted likewise. A percentage is null where the mean size is within the margin. Agreement between methods doesn't show that they're right.", "quantities": [{"quantity": "the level above the valence band, in eV", "methods_and_checks": ["DFT, in supercells of 120 to 224 sites, with the screened hybrid HSE06, r²SCAN with 1/ε∞ of exact exchange (DD-r²SCAN), the middle-range hybrid HISS and plain r²SCAN. Each has its own band edges and its own curves, along the line between the two charges' minima. A small v is a vacancy. HSE06's levels passed their lab check, missing 55 measured ones, mostly in Si, Ge and GaN, by 0.13 eV on average (10% of the gap), while HISS's and r²SCAN's failed it. HSE06's differences within a host missed by 0.14 eV, nearly their own mean size, its only three in oxides were about 0.4 eV too shallow, and no gate oxide or silicon nitride was checked."], "members": [{"member": "(+1/0)", "note": "It lies on site 2 of Al's 2 kinds (6 O at a mean 1.93 Å in the crystal). Its own record has further notes.", "HSE06": 0.19, "DD-r²SCAN": 1.38, "HISS": 0.78}, {"member": "(0/-1)", "note": "It lies on site 2 of Al's 2 kinds (6 O at a mean 1.93 Å in the crystal).", "HSE06": 0.58, "DD-r²SCAN": 1.76, "HISS": 1.16, "r²SCAN": 0.24}], "agreement": {"margin": 0.03, "all methods": {"on_each_member's_sign": {"agree": 2, "disagree": 0}, "on_each_pair's_order": {"disagree": 0}}, "DD-r²SCAN against HSE06": {"on_each_member's_sign": {"agree": 2, "disagree": 0}, "on_each_pair's_order": {"disagree": 0}, "mean_difference": 1.19, "mean_absolute_difference_as_percent_of_the_mean_size": 307.8, "mean_absolute_difference_in_changes_between_members_as_percent_of_their_mean_size": 2.6}, "HISS against HSE06": {"on_each_member's_sign": {"agree": 2, "disagree": 0}, "on_each_pair's_order": {"disagree": 0}, "mean_difference": 0.585, "mean_absolute_difference_as_percent_of_the_mean_size": 151.9, "mean_absolute_difference_in_changes_between_members_as_percent_of_their_mean_size": 2.6}}}, {"quantity": "the mean of the two charges' relaxation energies, in eV", "methods_and_checks": ["DFT, in supercells of 120 to 224 sites, with the screened hybrid HSE06, r²SCAN with 1/ε∞ of exact exchange (DD-r²SCAN), the middle-range hybrid HISS and plain r²SCAN. Each has its own band edges and its own curves, along the line between the two charges' minima. A small v is a vacancy. These missed their lab check: 20 in HSE06, mostly in GaN, were too large by 0.17 eV on average (53% of their mean), as an offset and not a factor, though changes within a host were good to 28%."], "members": [{"member": "(+1/0)", "note": "It lies on site 2 of Al's 2 kinds (6 O at a mean 1.93 Å in the crystal). Its own record has further notes. HSE06's, DD-r²SCAN's and HISS's rest on an extended curve.", "HSE06": 1.08, "DD-r²SCAN": 1.56, "HISS": 1.54}, {"member": "(0/-1)", "note": "It lies on site 2 of Al's 2 kinds (6 O at a mean 1.93 Å in the crystal). HSE06's, DD-r²SCAN's, HISS's and r²SCAN's rest on an extended curve.", "HSE06": 1.16, "DD-r²SCAN": 1.54, "HISS": 1.53, "r²SCAN": 0.4}], "agreement": {"margin": 0.03, "all methods": {"on_each_member's_sign": {"agree": 2, "disagree": 0}, "on_each_pair's_order": {"agree": 0, "disagree": 0}}, "DD-r²SCAN against HSE06": {"on_each_member's_sign": {"agree": 2, "disagree": 0}, "on_each_pair's_order": {"agree": 0, "disagree": 0}, "mean_difference": 0.43, "mean_absolute_difference_as_percent_of_the_mean_size": 38.4, "mean_absolute_difference_in_changes_between_members_as_percent_of_their_mean_size": 125.0}, "HISS against HSE06": {"on_each_member's_sign": {"agree": 2, "disagree": 0}, "on_each_pair's_order": {"agree": 0, "disagree": 0}, "mean_difference": 0.415, "mean_absolute_difference_as_percent_of_the_mean_size": 37.1, "mean_absolute_difference_in_changes_between_members_as_percent_of_their_mean_size": 112.5}}}, {"quantity": "the classical barrier to capturing a hole, in eV, where the level is in the gap and the curves give one under 2.5", "methods_and_checks": ["DFT, in supercells of 120 to 224 sites, with the screened hybrid HSE06, r²SCAN with 1/ε∞ of exact exchange (DD-r²SCAN), the middle-range hybrid HISS and plain r²SCAN. Each has its own band edges and its own curves, along the line between the two charges' minima. A small v is a vacancy. These missed their lab check: half of 16 in HSE06 were 0.12 to 2.3 eV where the measured activation energy is under 0.09, so a high one doesn't show that the real capture is slow."], "members": [{"member": "(+1/0)", "note": "It lies on site 2 of Al's 2 kinds (6 O at a mean 1.93 Å in the crystal). Its own record has further notes. HSE06's, DD-r²SCAN's and HISS's rest on an extended curve.", "DD-r²SCAN": 0.0, "HISS": 0.09}, {"member": "(0/-1)", "note": "It lies on site 2 of Al's 2 kinds (6 O at a mean 1.93 Å in the crystal). HSE06's, DD-r²SCAN's, HISS's and r²SCAN's rest on an extended curve.", "HSE06": 0.04, "DD-r²SCAN": 0.02, "HISS": 0.01, "r²SCAN": 0.02}]}]}